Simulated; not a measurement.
{"material": "amorphous As₄₉Se₅₁", "family": "selector and phase-change alloys", "design": {"base": "Se", "second": "As", "second_percent": 49, "third": null, "third_percent": 0, "fourth": null, "fourth_percent": 0}, "nominal_atomic_percent": {"As": 49.0, "Se": 51.0}, "method": "One cell of this glass, which learned potentials quenched from the melt and DFT then relaxed. One cell's values scatter about the glass's. The melts were cooled under a load, which was chosen to bring six trial glasses near their measured densities. So fast a quench leaves more disorder than a real glass has, and the composition may really crystallise or unmix. The cells were relaxed in r²SCAN+rVV10 at one k-point, without spin, first by VASP and then more tightly by our DFT code, which moved this cell's atoms by up to 0.36 Å. The density, the neighbours, the spectrum and HSE06's levels are our DFT code's, of the cells as it left them. The moduli, the formation energy and any dielectric constant are VASP's, of the cells as VASP had left them. A cell counts as relaxed if no force is over 0.15 eV/Å. A learned potential proposes how the ions follow a strain or a field, and directions in which it slides are pinned. That can leave one cell's modulus a fifth too high. The moduli are Voigt's averages, an upper bound. Neighbours are counted within 0.4 Å of the sum of their covalent radii but not across four-membered rings, and their means are over the atoms. The mean bond length averages each kind of bond's median. The formation energy is from the elements' crystals and molecules, whose runs had their own cutoff and k-meshes, with no correction. The electrons' responses are plain r²SCAN's. The spectrum is our DFT code's, of independent electrons on a 2×2×2 mesh, with the empty bands raised by HSE06's shift. Tauc's line is fitted where α is 100,000 to 400,000 per cm. The index is at 1550 nm, from that spectrum alone. The index leaves out the defects' absorption, below the Tauc gap or under 0.25 eV in r²SCAN. From that cut up to the foot of the range of Tauc's fit, or to 0.2 eV above the cut if that is higher, ε₂ is capped by a curve of Tauc's form, (1 − cut/E)², which is scaled to meet the spectrum there, so that ε₂ falls to zero with no step. That shape is a choice. The cut, and the share of ε₂ that the cap keeps, are the whole glass's. A nearly gapless cell's index can be a fifth from the others'.", "check_against_measurements": {"summary": "Against measurements on chalcogenide films and glasses, this method's mean error, and its root-mean-square error in a change, were: density 3% low and 4% (32 cases, and 1 with no value); Young's modulus 14% low and 20% (32 cases); index 7% high and 11% (18 cases); dielectric constant κ 4% high and 24% (8 cases, and 2 with no value); Tauc gap 22% low and 29% (27 cases). Over amorphous materials of all sorts, they were 1% high and 2% for 50 bond lengths, and 1% high and 13% for 53 coordination numbers. Between like materials the Tauc gap did no better than predicting no change. There were too few cases to judge dielectric constant κ. No formation energy or thermal conductivity was compared. The check didn't have the cap on the spectrum, or our DFT code's relaxation, spectra and levels, so the errors with those are untested.", "properties": {"density": {"bar": "met", "least_change_taken_as_resolved": "10%"}, "Young's modulus": {"bar": "missed, with an error in a change of 20%, against a bar of 13% and 44% for predicting no change", "least_change_taken_as_resolved": "22%"}, "refractive index": {"bar": "missed, with an error in a change of 11%, against a bar of 3.5% and 22% for predicting no change", "least_change_taken_as_resolved": "13%"}, "mean bond length": {"bar": "missed, with an error in a change of 2.7% among films, against a bar of 2% and 22% for predicting no change", "least_change_taken_as_resolved": "4%"}, "mean coordination number": {"bar": "missed, with an error in a change of 13% (15% among films), against a bar of 10% and 69% for predicting no change", "least_change_taken_as_resolved": "17%"}}, "failed": {"Tauc gap, between like materials": "an error in a change of 29%, against a bar of 9% and 24% for predicting no change"}}, "atoms_in_the_cell": {"As": 50, "Se": 52}, "density_g_per_cm3": 4.466, "youngs_modulus_gpa": null, "mean_coordination": 2.471, "mean_bond_length_angstrom": 2.437, "formation_energy_ev_per_atom": -0.009, "static_dielectric_constant": null, "refractive_index": 2.956, "tauc_gap_ev": 1.372, "bulk_modulus_gpa": null, "shear_modulus_gpa": null, "electronic_dielectric_constant": null, "hse06_gap_between_levels_at_gamma_ev": 0.818, "failures": [], "structure_from_the_learned_potential": {"cubic_cell_side_angstrom": 14.304, "positions_angstrom": {"As": [[0.26, 13.207, 0.428], [9.496, 11.244, 8.458], [6.162, 1.932, 8.95], [7.972, 3.023, 10.317], [10.15, 2.937, 3.643], [13.558, 9.668, 5.218], [6.853, 13.855, 8.994], [12.128, 5.907, 0.993], [13.175, 0.98, 0.093], [8.298, 9.787, 13.169], [8.64, 4.824, 7.774], [6.198, 10.206, 6.759], [0.954, 3.675, 12.479], [11.776, 7.245, 9.149], [1.625, 9.614, 5.936], [0.133, 6.192, 5.504], [5.38, 1.683, 0.284], [0.695, 7.755, 0.24], [13.098, 0.736, 2.591], [5.936, 7.338, 8.942], [1.454, 2.789, 4.608], [1.553, 11.221, 7.864], [2.777, 12.431, 2.886], [4.545, 9.359, 8.408], [7.16, 5.757, 6.06], [12.625, 3.057, 3.304], [3.36, 3.637, 13.239], [10.627, 11.962, 12.391], [5.973, 0.624, 3.389], [11.588, 13.546, 10.73], [4.303, 3.842, 10.954], [10.827, 1.383, 11.705], [10.824, 4.929, 6.571], [4.284, 5.915, 1.646], [14.051, 10.271, 12.661], [14.13, 13.312, 5.123], [9.532, 10.59, 1.973], [9.128, 9.762, 5.143], [2.872, 2.511, 6.687], [2.211, 0.086, 1.401], [8.106, 2.574, 6.793], [12.174, 4.271, 11.03], [6.573, 6.499, 0.856], [0.344, 2.546, 8.926], [12.92, 9.371, 8.472], [11.374, 12.266, 1.53], [5.586, 8.388, 11.831], [9.196, 5.018, 13.847], [5.6, 9.293, 2.94], [5.176, 12.489, 6.395]], "Se": [[0.396, 2.843, 0.392], [11.305, 2.448, 9.6], [1.685, 8.787, 12.628], [10.788, 9.159, 3.442], [9.991, 7.007, 0.673], [7.98, 7.863, 7.929], [1.593, 0.8, 7.786], [10.144, 13.574, 8.803], [10.997, 13.959, 3.167], [5.172, 5.633, 7.445], [10.286, 5.573, 11.312], [6.555, 4.527, 11.557], [7.958, 7.941, 11.684], [10.661, 11.143, 6.356], [3.567, 8.135, 2.191], [10.075, 13.469, 14.197], [11.256, 7.288, 6.748], [4.404, 2.199, 2.432], [5.243, 10.373, 10.469], [1.339, 7.564, 7.137], [14.132, 7.809, 3.747], [8.399, 1.248, 11.912], [8.21, 11.551, 3.732], [13.286, 6.582, 13.289], [1.988, 4.192, 8.147], [0.628, 9.927, 9.678], [10.138, 5.28, 4.293], [5.123, 12.649, 2.922], [10.16, 1.785, 5.754], [1.9, 5.129, 4.226], [7.323, 0.626, 1.426], [13.902, 11.434, 3.607], [13.533, 2.695, 5.525], [5.96, 9.9, 13.762], [3.831, 14.173, 13.968], [6.715, 3.428, 5.095], [13.434, 5.527, 9.32], [11.124, 10.154, 9.908], [4.866, 8.934, 5.235], [11.154, 3.789, 0.303], [3.397, 5.996, 13.685], [0.953, 1.681, 11.149], [8.38, 11.653, 11.6], [4.625, 1.486, 10.779], [2.258, 13.494, 5.035], [0.765, 12.478, 12.518], [13.795, 12.385, 7.334], [7.209, 7.527, 2.948], [13.788, 9.829, 0.738], [7.445, 4.35, 1.326], [4.535, 13.133, 8.622], [7.34, 13.585, 6.626]]}}, "structure_relaxed_by_dft": {"cubic_cell_side_angstrom": 14.292, "positions_angstrom": {"As": [[0.142, 13.139, 0.493], [9.51, 11.347, 8.435], [6.154, 1.672, 9.199], [7.978, 3.06, 10.345], [10.118, 2.876, 3.565], [13.512, 9.779, 5.102], [6.781, 13.564, 9.048], [12.146, 5.872, 0.905], [13.18, 1.0, 0.168], [8.621, 9.812, 13.122], [8.764, 4.889, 7.663], [5.826, 9.503, 6.991], [0.976, 3.592, 12.552], [11.546, 7.363, 8.793], [1.574, 9.611, 5.79], [14.292, 6.308, 5.148], [5.313, 1.529, 0.299], [0.608, 7.788, 0.244], [13.138, 0.77, 2.665], [6.09, 6.96, 9.174], [1.473, 2.933, 4.561], [1.61, 10.992, 7.891], [2.72, 12.359, 3.026], [4.314, 8.77, 8.82], [7.05, 5.556, 5.979], [12.6, 3.112, 3.261], [3.325, 3.537, 13.381], [10.801, 12.195, 12.35], [6.109, 0.516, 3.34], [11.608, 13.646, 10.492], [4.289, 3.409, 11.087], [11.111, 1.565, 11.489], [10.827, 5.071, 6.267], [4.329, 5.909, 1.647], [13.956, 10.217, 12.604], [14.248, 13.417, 5.321], [9.282, 10.947, 1.865], [9.064, 10.226, 5.122], [2.896, 2.719, 6.665], [2.141, 0.017, 1.516], [8.265, 2.527, 6.921], [12.197, 4.403, 10.651], [6.629, 6.453, 0.919], [0.446, 2.625, 9.055], [12.787, 9.471, 8.287], [11.316, 12.347, 1.459], [5.747, 8.392, 12.18], [9.171, 4.949, 13.816], [5.476, 9.09, 3.325], [4.999, 12.2, 6.501]], "Se": [[0.527, 2.771, 0.497], [11.212, 2.564, 9.309], [1.725, 8.924, 12.734], [10.505, 9.449, 3.346], [10.022, 6.975, 0.576], [7.712, 8.076, 7.751], [1.613, 0.959, 7.733], [9.854, 13.735, 8.864], [11.019, 13.974, 3.185], [5.289, 5.261, 7.66], [10.361, 5.659, 11.221], [6.449, 4.358, 11.688], [8.068, 7.969, 11.654], [10.737, 11.378, 6.36], [3.689, 8.22, 1.973], [10.309, 13.787, 14.094], [11.088, 7.464, 6.358], [4.454, 2.071, 2.497], [5.162, 10.159, 10.612], [1.045, 7.581, 6.941], [14.141, 8.066, 3.483], [8.749, 1.625, 12.13], [8.288, 12.085, 3.732], [13.309, 6.551, 13.178], [2.013, 4.318, 8.232], [0.521, 9.663, 9.591], [9.914, 5.25, 4.054], [5.095, 12.548, 3.132], [10.265, 1.834, 5.754], [1.889, 5.275, 4.059], [7.276, 0.377, 1.263], [13.918, 11.675, 3.659], [13.561, 2.9, 5.498], [6.358, 9.957, 13.928], [3.678, 14.03, 14.028], [6.808, 3.234, 5.17], [13.224, 5.689, 8.816], [11.173, 10.369, 9.874], [4.644, 8.161, 5.434], [11.166, 3.749, 0.263], [3.513, 5.921, 13.654], [1.265, 1.648, 11.158], [8.555, 11.747, 11.629], [4.894, 1.094, 11.175], [2.407, 13.573, 5.113], [0.417, 12.523, 12.474], [13.974, 12.42, 7.501], [7.263, 7.554, 2.979], [13.531, 9.774, 0.683], [7.5, 4.289, 1.36], [4.406, 12.927, 8.657], [7.08, 13.379, 6.617]]}}, "structure_as_vasp_had_left_it": {"cubic_cell_side_angstrom": 14.285, "positions_angstrom": {"As": [[0.126, 13.111, 0.493], [9.583, 11.354, 8.373], [6.173, 1.807, 9.092], [8.005, 3.077, 10.359], [10.093, 2.963, 3.645], [13.548, 9.724, 5.15], [6.857, 13.699, 9.004], [12.16, 5.838, 0.944], [13.112, 0.954, 0.152], [8.555, 9.737, 13.049], [8.645, 4.925, 7.744], [6.034, 9.671, 6.91], [0.923, 3.576, 12.493], [11.739, 7.337, 9.049], [1.643, 9.586, 5.789], [0.06, 6.243, 5.289], [5.285, 1.583, 0.248], [0.628, 7.736, 0.254], [13.063, 0.734, 2.659], [5.839, 7.062, 9.096], [1.442, 2.848, 4.526], [1.676, 11.083, 7.818], [2.698, 12.335, 2.981], [4.327, 9.063, 8.617], [7.083, 5.697, 5.964], [12.572, 3.086, 3.276], [3.294, 3.533, 13.316], [10.751, 12.087, 12.336], [5.993, 0.653, 3.356], [11.625, 13.6, 10.548], [4.292, 3.58, 11.03], [11.044, 1.496, 11.573], [10.811, 5.042, 6.498], [4.252, 5.896, 1.674], [13.95, 10.175, 12.61], [14.188, 13.373, 5.263], [9.36, 10.722, 1.893], [9.162, 10.082, 5.183], [2.893, 2.572, 6.603], [2.119, 0.021, 1.485], [8.162, 2.59, 6.893], [12.195, 4.344, 10.847], [6.535, 6.424, 0.862], [0.412, 2.582, 8.959], [12.933, 9.415, 8.331], [11.291, 12.277, 1.489], [5.654, 8.381, 12.073], [9.145, 4.985, 13.894], [5.538, 9.213, 3.114], [5.149, 12.277, 6.447]], "Se": [[0.452, 2.745, 0.444], [11.269, 2.538, 9.416], [1.717, 8.857, 12.712], [10.597, 9.278, 3.411], [10.042, 6.977, 0.696], [7.688, 8.042, 7.885], [1.588, 0.858, 7.71], [9.954, 13.732, 8.831], [10.935, 13.944, 3.17], [5.176, 5.407, 7.477], [10.319, 5.6, 11.274], [6.49, 4.417, 11.671], [7.982, 7.866, 11.633], [10.79, 11.42, 6.293], [3.626, 8.203, 2.023], [10.17, 13.624, 14.107], [11.161, 7.428, 6.63], [4.371, 2.195, 2.401], [5.187, 10.237, 10.553], [1.184, 7.569, 6.999], [14.098, 7.943, 3.571], [8.645, 1.489, 12.075], [8.188, 11.772, 3.712], [13.282, 6.524, 13.191], [2.026, 4.226, 8.128], [0.672, 9.787, 9.6], [10.06, 5.336, 4.23], [5.066, 12.648, 3.068], [10.217, 1.877, 5.804], [1.894, 5.2, 4.113], [7.235, 0.487, 1.332], [13.895, 11.587, 3.634], [13.534, 2.837, 5.507], [6.283, 9.936, 13.835], [3.66, 14.054, 13.983], [6.812, 3.377, 5.098], [13.398, 5.643, 9.107], [11.217, 10.328, 9.819], [4.793, 8.425, 5.318], [11.117, 3.732, 0.334], [3.415, 5.915, 13.672], [1.159, 1.622, 11.107], [8.533, 11.651, 11.518], [4.786, 1.242, 10.999], [2.351, 13.512, 5.083], [0.441, 12.476, 12.478], [13.92, 12.356, 7.441], [7.262, 7.588, 2.853], [13.56, 9.739, 0.7], [7.465, 4.306, 1.409], [4.498, 13.002, 8.584], [7.221, 13.473, 6.586]]}}, "notes_on_the_results": {"why_null": "Values of youngs_modulus_gpa, bulk_modulus_gpa, shear_modulus_gpa, electronic_dielectric_constant and static_dielectric_constant that aren't known to be sound are left out."}, "run_times": ["melt and quench on a learned NEP in LAMMPS, and an anneal on PET-MAD-S 1.6, 6 runs (98 to 102 atoms): 690 to 1,155 s each on 4 vCPUs (AMD EPYC).", "r²SCAN+rVV10 relaxation in our DFT code, 6 runs (98 to 102 atoms): 102 to 313 s each on 8 vCPUs (AMD EPYC, Intel Xeon).", "r²SCAN optical spectrum and HSE06 levels in our DFT code, 6 runs (98 to 102 atoms): 158 to 314 s each on 16 vCPUs (AMD EPYC, Intel Xeon)."]}